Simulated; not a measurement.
{"formula": "LiGeTaO5", "space_group": "C2/c", "property": "relaxed structure and formation energy", "method": {"name": "r²SCAN", "program": "dft", "known_error": "On oxides and halides in our tests, it missed measured formation enthalpies by 0.07 eV per atom and volumes by 1% on average. Its competing phases and elements may have used any of our builds. Put on one zero, their energies agreed within 0.13 meV per atom in nine of ten, but about one magnetic run in fifty ended in another state."}, "notes": ["A learned potential took the relaxation's first steps, and DFT finished it. No distortion of lower symmetry was looked for, except any that an order of spins or orbitals brings, so the crystal may be unstable against one.", "The values with spin–orbit coupling rest on a further run, with no atom moved. All the others leave it out.", "The hull is built from a list of measured and predicted phases of these elements, in the same method. Most of those were relaxed by a learned potential and then loosely by DFT, which in a few left the potential's cell as it was.", "In our tests the cohesive energies of 22 transition metals missed by 0.4 eV per atom on average, and a compound carries its elements' errors in proportion.", "A label such as O1 counts that element's sites, in the structure's order.", "The formation energy is relative to bcc Li, diamond Ge, bcc Ta and O₂ molecules.", "In a wide-gap oxide of Ti, V, Nb, Ta, Mo or W, the gap in r²SCAN is typically 0 to 15% below the measured edge of absorption, by our tests."], "caution": "Some of these results are doubtful; see the notes after them.", "values": {"formation_energy_eV_per_atom": -2.515, "energy_above_hull_meV_per_atom": 8, "cohesive_energy_eV_per_atom": 5.97, "band_gap_eV": 4.37, "gap_is_direct": true, "least_direct_gap_eV": 4.37, "density_g_per_cm3": 5.64, "volume_Å3_per_atom": 12.54, "magnetic_order": "none", "formation_energy_with_spin_orbit_eV_per_atom": -2.513, "band_gap_with_spin_orbit_eV": 4.31, "least_direct_gap_with_spin_orbit_eV": 4.31, "dimensions_of_bonding": 3, "is_polar": false, "nearest_neighbours_Å": {"Ge–O": 1.75, "Li–O": 1.95, "Ta–O": 1.95}, "neighbours": {"Li": "5 O (1 at 1.95, 2 at 2.01 and 2 at 2.38 Å)", "Ge": "4 O at 1.75 Å [GeO₄ tetrahedron, angles 97 to 112°]", "Ta": "6 O (2 at 1.95, 2 at 1.98 and 2 at 1.99 Å) [TaO₆ octahedron, angles 87 to 93°]", "O1": "1 Li at 1.95 Å and 2 Ta at 1.95 Å", "O2": "1 Ge at 1.75 Å, 1 Ta at 1.98 Å (Ge–O–Ta 138°) and 1 Li at 2.38 Å", "O3": "1 Ge at 1.75 Å, 1 Ta at 1.99 Å and 1 Li at 2.01 Å"}, "shortest_distances_of_other_pairs_Å": {"Li–Ge": 2.68, "Li–Ta": 3.12, "Ge–Ta": 3.47, "Ta–Ta": 3.75, "Li–Li": 3.91}, "lowest_mixture_of_other_formulas": [{"formula": "LiTaO3", "space_group": "R3c", "share_of_atoms": 0.625, "formation_energy_eV_per_atom": -2.946, "structure_is_from": "the Materials Project"}, {"formula": "GeO2", "space_group": "P4_2/mnm", "share_of_atoms": 0.375, "formation_energy_eV_per_atom": -1.818, "structure_is_from": "the Materials Project"}], "energy_above_that_mixture_meV_per_atom": 8}, "measured": ["Measured at an unlisted temperature: a = 7.589 Å, b = 8.130 Å, c = 7.509 Å and β = 119.55° (Mill et al., Kristallografiya 35, 316, 1990; COD 1535358). The relaxed volume is 0.4% smaller. In the measured cell, the relaxed fractional coordinates put every atom within 0.13 Å of its measured place.", "Measured: volume 12.59 Å³/atom (diffraction).", "Measured: volume 12.53 Å³/atom (293 K, diffraction)."], "structure": {"cell": {"a": 7.599, "b": 8.104, "c": 7.492, "beta": 119.58}, "sites": [["Li", "4e", 0, 0.3078, 0.25], ["Ge", "4e", 0, 0.6388, 0.25], ["Ta", "4a", 0, 0, 0], ["O", "4e", 0, 0.0675, 0.25], ["O", "8f", -0.0013, 0.2381, 0.558], ["O", "8f", 0.1985, 0.4962, 0.3489]], "relaxed_in": "r²SCAN", "before_relaxation": {"source": "a measured one from the Crystallography Open Database", "space_group": "C2/c", "cell": {"a": 7.589, "b": 8.13, "c": 7.509, "beta": 119.55}, "sites": [["Li", "4e", 0, 0.292, 0.25], ["Ge", "4e", 0, 0.6397, 0.25], ["Ta", "4a", 0, 0, 0], ["O", "4e", 0, 0.0688, 0.25], ["O", "8f", 0.0032, 0.2366, 0.5641], ["O", "8f", 0.1995, 0.4977, 0.3526]]}}, "notes_on_the_results": {"notes": ["Through its 5 O, Li shares edges with 1 Ge and 2 Ta, and corners with 2 Ge and 2 Ta. Through its 4 O, Ge shares an edge with 1 Li, and corners with 2 Li and 4 Ta. Through its 6 O, Ta shares edges with 2 Li, and corners with 2 Li, 4 Ge and 2 Ta (Ta–O–Ta 147°).", "Another structure of this formula, a measured one (COD 2103313) in space group P2_1/c, lies 3 meV per atom below the crystal, which counts as a tie, and has nearly the same volume.", "The relaxed crystal is itself among the listed phases, one from the Materials Project, and the Materials Project or the COD lists a sample in its space group.", "No moments survive from a start with parallel spins.", "The band gap is direct, at the zone-boundary point k = (0.5, 0.5, 0). Here k is in the reciprocal axes of the conventional cell."]}, "run_times": {"relaxation_and_ground_state": ["r²SCAN single point (16 atoms, 45 k-points, spin-polarised): 9 s on 16 vCPUs (Intel Xeon).", "r²SCAN single point, 2 runs (16 atoms): 6 s (32 k-points) and 14 s (180 k-points) on 4 vCPUs (AMD EPYC).", "r²SCAN relaxation (16 atoms, 45 k-points, 5 steps): 22 s on 4 vCPUs (Intel Xeon Platinum 8175M).", "r²SCAN single point with band energies, 2 runs (16 atoms, 45 k-points): 10 s (bands at 22 k-points) and 23 s (bands at 90 k-points) on 4 vCPUs (Intel Xeon Platinum 8488C).", "r²SCAN+SOC single point with band energies (16 atoms, 32 k-points, bands at 12 k-points): 30 s on 4 vCPUs (Intel Xeon Platinum 8259CL).", "Together these used 9.4 vCPU-minutes."]}}